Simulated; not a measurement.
{"formula": "YSc3O", "space_group": "P2_1/c", "property": "surface energy and work function", "of": {"face": "(1 0 -1)", "termination": "Sc, with YSc2O at 0.14 Å beneath it as cut"}, "method": {"name": "r²SCAN on a slab", "program": "dft", "known_error": "In our r²SCAN tests on four faces of Fe and Ni, work functions were 0.25 to 1.0 eV too low, and Fe's mean surface energy matched measurement; other magnets' are untested."}, "notes": ["The slab was started in the crystal's magnetic order, and no other was tried at the face.", "The surface stress is rough: in our test on one face of a metal, it went from 0.8 to 1.9 N/m with the mesh and the thickness.", "The cut breaks 22.5 Sc–Sc (3.13 to 3.41 Å), 12.8 Y–Sc (3.38 to 3.57 Å), 6.4 Sc–O (2.19 to 2.37 Å) and 3.2 Y–Y (3.31 Å) bonds per nm², for the two new faces together.", "The slab is bare and stoichiometric. A learned potential (PET-OMat) chose its cut and starting positions, from which r²SCAN relaxed it. A reconstruction may have been missed, and no other thickness was tried."], "caution": "Some of these results are doubtful; see the notes after them.", "structure": {"cell": {"a": 8.691, "b": 5.747, "c": 8.462, "beta": 101.63}, "sites": [["Y", "4e", 0.0639, 0.1052, 0.1906], ["Sc", "4e", 0.2096, 0.5913, 0.0672], ["Sc", "4e", 0.3348, 0.0726, 0.9446], ["Sc", "4e", 0.4458, 0.5846, 0.8158], ["O", "4e", 0.4395, 0.7435, 0.0596]], "relaxed_in": "r²SCAN", "starting_structure": "a calculated one from the Alexandria database", "slab": {"atoms": 80, "thickness_A": 13.3, "surface_cell": {"a": 5.75, "b": 21.68, "gamma": 90.0}}}, "values": {"surface_energy_J_per_m2": 1.18, "work_function_eV": 3.03, "tensile_surface_stress_averaged_over_directions_N_per_m": 1.6, "outer_atoms_move_out_from_slab_middle_A": {"Sc": -0.05}}, "ground_state": {"method": "r²SCAN", "program": "dft", "energy_above_hull_meV_per_atom": 79, "magnetic_order": "antiferromagnetic"}, "notes_on_the_results": {"notes": ["The final run, on a finer mesh than the relaxation's, leaves forces of up to 0.10 eV/Å, so the moves are rough.", "Another cut of this face gives 1.19 J/m².", "The remaining notes are on the crystal's structure and ground state.", "DFT often gives a metal weak moments that the real one lacks, so this one's may not be real."]}, "run_times": {"this_property": ["The learned potential PET-OMat, first guess at the structure, which DFT may not use (40 atoms): 10 s on 4 vCPUs (AMD EPYC).", "The learned potential PET-OMat, screening and relaxations of candidate slabs, 5 runs: from 42 s (at most 96 atoms, 1 face) to 2.4 min (at most 140 atoms, 6 faces) on 16 vCPUs, summing to 7.6 min.", "r²SCAN relaxation in a fixed cell, 5 runs (spin-polarised, cell with vacuum): from 4.3 min (40 atoms, 35 k-points, 5 steps) to 15 min (80 atoms, 21 k-points, 7 steps) on 16 vCPUs (AMD EPYC), summing to 52 min.", "r²SCAN single point, 6 runs (spin-polarised): from 4.2 min (40 atoms, 280 k-points) to 21 min (80 atoms, 40 k-points, cell with vacuum) on 16 vCPUs, summing to 54 min.", "r²SCAN single point (40 atoms, 300 k-points, spin-polarised): 11 s on one H100 GPU.", "r²SCAN single point (80 atoms, 40 k-points, spin-polarised, cell with vacuum): 10 min on 32 vCPUs (AMD EPYC).", "Together these used 36 vCPU-hours and 11 s of an H100.", "These runs were for 5 cuts of its faces together."]}}